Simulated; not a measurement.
{"formula": "RuSi", "space_group": "Pm-3m", "property": "dilute substitutional solute", "of": {"solute": "B", "on_the_site_of": "Si"}, "method": {"name": "r²SCAN supercell, relaxed in a fixed cell and corrected for its strain", "program": "dft", "known_error": "In pure non-magnetic metals, plain r²SCAN missed 22 measured heats of solution by 0.13 eV on average and up to 0.5, 32 changes of volume by 0.6 Å³ and up to 3.8, with transition metals' the worst, and 18 bindings with a vacancy by 0.07 eV and up to 0.2, and all three heats at saturation were 0.3 to 0.7 eV too high; no compound was checked."}, "notes": ["One atom of B took the place of one of Si in a supercell of 64 atoms that repeats every 10.1 Å, and the atoms were relaxed in the fixed cell.", "The remaining notes are on the crystal's structure and ground state.", "A real form can lie above another if it is made at high pressure or temperature. DFT can also misrank two forms, as r²SCAN puts rutile above anatase, and hcp Co above bcc."], "caution": "Some of these results are doubtful; see the notes after them.", "structure": {"cell": {"a": 2.913}, "sites": [["Ru", "1a", 0, 0, 0], ["Si", "1b", 0.5, 0.5, 0.5]], "relaxed_in": "r²SCAN", "starting_structure": "a calculated one from the Materials Project"}, "values": {"replaces": "Si", "heat_of_solution_from_its_element_eV": 0.28, "chemical_potential_of_the_replaced_atom_for_that_heat_from_its_element_eV": -1.3, "heat_of_solution_at_saturation_eV": 0.99, "change_of_volume_Å3_per_solute_atom": -1.6, "strongest_binding_with_a_neighbouring_vacancy_that_is_not_rare_at_that_chemical_potential_eV": null}, "ground_state": {"method": "r²SCAN", "program": "dft", "energy_above_hull_meV_per_atom": 10, "magnetic_order": "none"}, "notes_on_the_results": {"notes": ["With a lone vacancy of Si, a check fails. It seems to shift the Fermi level of so small a supercell, which can make its energy far too high. So any figure below for the binding energy is only as calculated, and doesn't count as a value.", "Its heat of solution on Si is 0.28 eV, counted from α-rhombohedral B (space group R-3m). That is for the growth of the host that favours the solute most, with a chemical potential, counted from the element at 0 K, of −1.30 eV for Si, in equilibrium with elemental Ru. At saturation the heat on Si is 0.99 eV, with chemical potentials, counted from the elements at 0 K, of −0.36 eV for B and −0.95 eV for Si, in equilibrium with solid RuB (structure by analogy). That heat depends on how stable solid RuB really is, for which only a predicted structure was used. The higher the heat at saturation, the less dissolves there. The other elements' sites weren't calculated, and may be cheaper.", "Relaxing moves the nearest atoms: 8 Ru by 0.01 Å outwards on average; 6 Si by between 0.07 Å inwards and 0.10 Å outwards. The B ends 0.83 Å off the site, and as nearest neighbours has 4 Ru at 2.14 Å and 1 Si at 2.18 Å. By the cell's stress and the host's bulk modulus, each atom of B would shrink the crystal by 1.6 Å³, or 13% of a mean atom's volume. This state has no moments, and no run started with one on the solute.", "Its binding energy with a vacancy of Si at 2.91 Å is 0.44 eV, so they attract. There the B, which is on Si, moves 1.46 Å towards the empty site, which is 50% of the way. With other neighbours it is −0.28 eV for Ru at 2.52 Å. Each is counted from the solute and the vacancy in cells of their own, with every cell corrected for its strain. A lone vacancy takes −0.85 eV on Si and 2.07 eV on Ru, in the growth for which the heat of solution is given. A kind that takes over 0.3 eV more than the cheapest is rare, and its binding doesn't count.", "No site between the atoms was calculated, and B usually prefers one in a metal. Each cell was relaxed again after the B, or a lone vacancy's neighbour, had been pushed 0.3 Å off its place, so that no symmetry could hold it. That lowered the cell's energy by 0.21 eV for the lone B on Si, and the results above are for that form. A lower form may still have been missed. Zero-point motion and the entropy of vibrations are left out.", "The remaining notes are on the crystal's structure and ground state.", "The crystal lies 10 meV per atom above another structure of this formula, one from the Materials Project in space group P2_13."]}, "run_times": {"this_property": ["Choice of a supercell: 3 s on 16 vCPUs (AMD EPYC).", "r²SCAN single point, 3 runs (2 atoms, 6,912 k-points): 5 to 6 s each on 4 vCPUs (AMD EPYC), summing to 16 s.", "r²SCAN single point, 12 runs: from 23 s (64 atoms, 3×3×3 k-mesh, spin-polarised) to 5.6 min (64 atoms, 6×6×6 k-mesh) on 16 vCPUs (AMD EPYC), summing to 16 min.", "r²SCAN relaxation in a fixed cell, 16 runs (3×3×3 k-mesh): from 15 s (64 atoms, 5 steps) to 2.1 min (64 atoms, 7 steps) on 16 vCPUs (AMD EPYC), summing to 15 min.", "Together these used 8.4 vCPU-hours.", "Its runs, timed or not, include those on the perfect crystal, but not any shared ones behind its elements' energies and its competing phases."]}}